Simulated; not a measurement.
{"series": "2 F at the O vacancy of amorphous Al₂O₃ in a stack of amorphous Al₂O₃ on amorphous InGaZnO₄, by its depth at interface 1, amorphous InGaZnO₄ under amorphous Al₂O₃", "what_changes": "its depth, and with it the local bonds and strain, which differ from site to site", "about": "These values are gathered from the members' own records, and the series may have further members that aren't given here. A pair of members is compared in the methods that have both. The methods disagree on it if two put it in opposite orders, each by more than any stated margin, and it's otherwise too close to tell if one is within that margin. Signs are counted likewise. A percentage is null where the mean size is within the margin. Agreement between methods doesn't show that they're right.", "quantities": [{"quantity": "the binding energy against the free atoms or radicals, in eV, with the Fermi level at mid-gap in amorphous InGaZnO₄", "methods_and_checks": ["Plane-wave PAW DFT, with waves that fade out about a cutoff of 510 eV and end at 561, the one k-point (¼, ¼, ¼) and 0.01 eV of Gaussian smearing. The meta-GGA r²SCAN and the screened hybrid HSE06 each relaxed all the atoms, at a fixed lattice. The learned potential PET-MAD proposed the forms. Each defect is in its lowest held charge, and a group such as OH is whole unless a note says otherwise. A layer's band edges are calculated apart, in the same functional on a k-mesh, and lined up by the potential at its inner atoms. They are the bulk material's, and lack a thin layer's confinement, though a monolayer's are those of the lone sheet. A crystal's have r²SCAN's shift from spin–orbit coupling, which nothing else has, and a glass's lie in the tails of its bands. Against 10 measured activation energies of H₂'s reaction with dangling bonds and of the H's loss, with zero-point terms, HSE06 was 0.35 eV off on average (16% of their size). That missed our marks, but beat predicting no change between like cases. The others' mean misses were: HISS 0.36 eV (17%), r²SCAN 0.39 eV (18%). At the Si and Ge of a channel, its barriers counted from H₂ in the gas were on average 0.33 eV too low (21%), and its energies to free an H atom 0.48 eV too high (18%). Some of the measured barriers count from H₂ dissolved in the oxide, which could move that first error by 0.1 eV (6%) either way. Those are all in Si, SiGe, SiC or SiO₂, and no other material's, passivant's or step's energy was checked. r²SCAN's anharmonic X–H stretches were on average 2.6% from 12 measured ones, some of them on free surfaces. That failed our check, as it did no better between like cases than predicting no change. Against 10 measured levels of dangling bonds at Si and SiC under SiO₂, HSE06 was 0.58 eV off on average (28% of the gap). That failed our check, as it did no better between like cases than predicting no change. On Si its +1/0 levels were on average 0.31 eV too low (28%), and its 0/−1 levels 0.13 eV too high (12%). On SiC those of a C adatom over a second-layer C, which may not be the measured centre, were 2.01 eV too high (62%). Against 46 measured levels of main-group defects in bulk crystals, placed in the middle of such stacks' channels, HSE06 gave a value for 43, and was 0.13 eV off on average (7% of the gap). That missed our marks, but beat predicting no change between like cases. Against 24 measured levels of transition metals placed likewise, HSE06 was 0.18 eV off on average (13% of the gap). That passed our check. Against 9 measured levels in insulators, which are less surely assigned, HSE06 gave a value for 7, and was 0.54 eV off on average (8% of the insulator's calculated gap), mostly too low. That missed our marks, but beat predicting no change between like cases. Against 36 measured valence offsets at insulators, HSE06 was 0.73 eV off on average (36% of their size), mostly too low. That missed our marks, but beat predicting no change between like cases. HSE06's isotropic hyperfine couplings were a median of 22% from 9 measured ones. That missed our marks, but beat predicting no change between like cases. For amorphous Al₂O₃ on amorphous InGaZnO₄, the HSE06 barrier for holes from amorphous InGaZnO₄ into amorphous Al₂O₃, as a mean over its interfaces, is 1.21 eV (127%) under one laboratory's measurement, and has the opposite sign, so which side's band edge is the higher is probably wrong here."], "members": [{"member": "at a depth of 0.6 Å (O134, which was bonded to three Al)", "note": "At mid-gap HSE06 has the charge +2 when bare, and 0 with the passivant. With the passivant: In HSE06 these atoms have left their sites in the clean stack, by up to 1.7 Å: in charge 0, Al179. The energies and levels of such a charge include that rearrangement.", "HSE06": 5.94, "HISS": 5.96, "r²SCAN": 7.34}, {"member": "at a depth of 1.2 Å (O101, which was bonded to two Al and one Ga)", "note": "At mid-gap HSE06 has the charge +2 when bare, and 0 with the passivant. Bare: In HSE06's charge +2, +1 and 0 the atoms that have moved or rebonded reach nearly or right across the cell, so that form may need its own periodic images. Bare: In HSE06 these atoms have left their sites in the clean stack, by up to 1.8 Å: in charge +2, +1 and 0, Al178. The energies and levels of such a charge include that rearrangement. Bare: In charge +2 the atoms ended in different forms in HSE06 and r²SCAN, so part of their difference is one of structure. Bare: In HSE06's charge +2, +1 and 0 the stack has rebonded well beyond the defect, and an atom over 5 Å away has moved by over 1 Å. Its energy and levels include that rearrangement. ", "HSE06": 5.56, "HISS": 5.8, "r²SCAN": 6.6}, {"member": "at a depth of 2.0 Å (O122, which was bonded to two Al and one In)", "note": "At mid-gap HSE06 has the charge +2 when bare, and 0 with the passivant. Bare: In charge +2 the atoms ended in different forms in HSE06 and r²SCAN, so part of their difference is one of structure. ", "HSE06": 7.05, "HISS": 7.11, "r²SCAN": 8.39}, {"member": "at a depth of 5.1 Å (O79, which was bonded to four Al)", "note": "At mid-gap HSE06 has the charge +2 when bare, and 0 with the passivant. Bare: In r²SCAN charge +2 lies 0.55 eV lower, by its relaxation alone, once the defect has moved to a site nearby, which isn't counted here.", "HSE06": 7.53, "HISS": 7.63, "r²SCAN": 8.88}], "agreement": {"margin": 0.05, "all methods": {"on_each_member's_sign": {"agree": 4, "disagree": 0}, "on_each_pair's_order": {"agree": 6, "disagree": 0}}, "HISS against HSE06": {"on_each_member's_sign": {"agree": 4, "disagree": 0}, "on_each_pair's_order": {"agree": 6, "disagree": 0}, "mean_difference": 0.105, "mean_absolute_difference_as_percent_of_the_mean_size": 1.6, "mean_absolute_difference_in_changes_between_members_as_percent_of_their_mean_size": 10.0}, "r²SCAN against HSE06": {"on_each_member's_sign": {"agree": 4, "disagree": 0}, "on_each_pair's_order": {"agree": 6, "disagree": 0}, "mean_difference": 1.28, "mean_absolute_difference_as_percent_of_the_mean_size": 19.7, "mean_absolute_difference_in_changes_between_members_as_percent_of_their_mean_size": 15.5}}}, {"quantity": "the energy that passivation takes up, in eV, with atoms exchanged with their elements and the Fermi level at mid-gap in amorphous InGaZnO₄", "methods_and_checks": ["Plane-wave PAW DFT, with waves that fade out about a cutoff of 510 eV and end at 561, the one k-point (¼, ¼, ¼) and 0.01 eV of Gaussian smearing. The meta-GGA r²SCAN and the screened hybrid HSE06 each relaxed all the atoms, at a fixed lattice. The learned potential PET-MAD proposed the forms. Each defect is in its lowest held charge, and a group such as OH is whole unless a note says otherwise. A layer's band edges are calculated apart, in the same functional on a k-mesh, and lined up by the potential at its inner atoms. They are the bulk material's, and lack a thin layer's confinement, though a monolayer's are those of the lone sheet. A crystal's have r²SCAN's shift from spin–orbit coupling, which nothing else has, and a glass's lie in the tails of its bands. Against 10 measured activation energies of H₂'s reaction with dangling bonds and of the H's loss, with zero-point terms, HSE06 was 0.35 eV off on average (16% of their size). That missed our marks, but beat predicting no change between like cases. The others' mean misses were: HISS 0.36 eV (17%), r²SCAN 0.39 eV (18%). At the Si and Ge of a channel, its barriers counted from H₂ in the gas were on average 0.33 eV too low (21%), and its energies to free an H atom 0.48 eV too high (18%). Some of the measured barriers count from H₂ dissolved in the oxide, which could move that first error by 0.1 eV (6%) either way. Those are all in Si, SiGe, SiC or SiO₂, and no other material's, passivant's or step's energy was checked. r²SCAN's anharmonic X–H stretches were on average 2.6% from 12 measured ones, some of them on free surfaces. That failed our check, as it did no better between like cases than predicting no change. Against 10 measured levels of dangling bonds at Si and SiC under SiO₂, HSE06 was 0.58 eV off on average (28% of the gap). That failed our check, as it did no better between like cases than predicting no change. On Si its +1/0 levels were on average 0.31 eV too low (28%), and its 0/−1 levels 0.13 eV too high (12%). On SiC those of a C adatom over a second-layer C, which may not be the measured centre, were 2.01 eV too high (62%). Against 46 measured levels of main-group defects in bulk crystals, placed in the middle of such stacks' channels, HSE06 gave a value for 43, and was 0.13 eV off on average (7% of the gap). That missed our marks, but beat predicting no change between like cases. Against 24 measured levels of transition metals placed likewise, HSE06 was 0.18 eV off on average (13% of the gap). That passed our check. Against 9 measured levels in insulators, which are less surely assigned, HSE06 gave a value for 7, and was 0.54 eV off on average (8% of the insulator's calculated gap), mostly too low. That missed our marks, but beat predicting no change between like cases. Against 36 measured valence offsets at insulators, HSE06 was 0.73 eV off on average (36% of their size), mostly too low. That missed our marks, but beat predicting no change between like cases. HSE06's isotropic hyperfine couplings were a median of 22% from 9 measured ones. That missed our marks, but beat predicting no change between like cases. For amorphous Al₂O₃ on amorphous InGaZnO₄, the HSE06 barrier for holes from amorphous InGaZnO₄ into amorphous Al₂O₃, as a mean over its interfaces, is 1.21 eV (127%) under one laboratory's measurement, and has the opposite sign, so which side's band edge is the higher is probably wrong here."], "members": [{"member": "at a depth of 0.6 Å (O134, which was bonded to three Al)", "note": "At mid-gap HSE06 has the charge +2 when bare, and 0 with the passivant. With the passivant: In HSE06 these atoms have left their sites in the clean stack, by up to 1.7 Å: in charge 0, Al179. The energies and levels of such a charge include that rearrangement.", "HSE06": -4.39, "HISS": -4.66, "r²SCAN": -5.63}, {"member": "at a depth of 1.2 Å (O101, which was bonded to two Al and one Ga)", "note": "At mid-gap HSE06 has the charge +2 when bare, and 0 with the passivant. Bare: In HSE06's charge +2, +1 and 0 the atoms that have moved or rebonded reach nearly or right across the cell, so that form may need its own periodic images. Bare: In HSE06 these atoms have left their sites in the clean stack, by up to 1.8 Å: in charge +2, +1 and 0, Al178. The energies and levels of such a charge include that rearrangement. Bare: In charge +2 the atoms ended in different forms in HSE06 and r²SCAN, so part of their difference is one of structure. Bare: In HSE06's charge +2, +1 and 0 the stack has rebonded well beyond the defect, and an atom over 5 Å away has moved by over 1 Å. Its energy and levels include that rearrangement. ", "HSE06": -4.0, "HISS": -4.5, "r²SCAN": -4.89}, {"member": "at a depth of 2.0 Å (O122, which was bonded to two Al and one In)", "note": "At mid-gap HSE06 has the charge +2 when bare, and 0 with the passivant. Bare: In charge +2 the atoms ended in different forms in HSE06 and r²SCAN, so part of their difference is one of structure. ", "HSE06": -5.5, "HISS": -5.82, "r²SCAN": -6.68}, {"member": "at a depth of 5.1 Å (O79, which was bonded to four Al)", "note": "At mid-gap HSE06 has the charge +2 when bare, and 0 with the passivant. Bare: In r²SCAN charge +2 lies 0.55 eV lower, by its relaxation alone, once the defect has moved to a site nearby, which isn't counted here.", "HSE06": -5.98, "HISS": -6.33, "r²SCAN": -7.17}], "agreement": {"margin": 0.05, "all methods": {"on_each_member's_sign": {"agree": 4, "disagree": 0}, "on_each_pair's_order": {"agree": 6, "disagree": 0}}, "HISS against HSE06": {"on_each_member's_sign": {"agree": 4, "disagree": 0}, "on_each_pair's_order": {"agree": 6, "disagree": 0}, "mean_difference": -0.36, "mean_absolute_difference_as_percent_of_the_mean_size": 7.2, "mean_absolute_difference_in_changes_between_members_as_percent_of_their_mean_size": 10.2}, "r²SCAN against HSE06": {"on_each_member's_sign": {"agree": 4, "disagree": 0}, "on_each_pair's_order": {"agree": 6, "disagree": 0}, "mean_difference": -1.12, "mean_absolute_difference_as_percent_of_the_mean_size": 22.6, "mean_absolute_difference_in_changes_between_members_as_percent_of_their_mean_size": 15.0}}}]}